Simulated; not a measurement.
{"material": "TiSi on N-terminated diamond(111)", "family": "contacts to diamond", "design": {"semiconductor": "diamond", "face": "(111)", "contact": "TiSi", "termination": "N"}, "name": "TiSi on N-terminated diamond(111)", "semiconductor": "diamond", "semiconductor_face": "(111)", "contact": "TiSi", "contact_structure": "FeB type", "contact_space_group": "Pnma", "spin": "none, so any magnetic order is left out", "terminating_element": "N", "segregated_element": null, "method": "Periodic cells of alternating semiconductor and contact, each with two interfaces and its own orientation of the contact, which takes the strain. The learned potential PET-MAD chose each cell's endings and arrangement. Our DFT code then relaxed all but the semiconductor's middle in r²SCAN (PAW, 480 eV). A barrier joins r²SCAN's Fermi level to the bulk's HSE06 band edges through the electrostatic potential in that middle, with spin–orbit coupling in the valence edge. It and the interface energy are means of the cell's two interfaces. The interface energy is against the bulk semiconductor and the strained contact, whose strain energy is the learned potential's, at the chemical potentials given, which are in the middle of any range that is left free, and against the pure element for any added atoms. That with no reservoir has each cell at the potentials that favour it least, of those that the two crystals allow. A relaxation has settled once its forces are under 0.12 eV/Å and the next step promises under 0.03 eV, or once they are under 0.35 eV/Å and two steps have gained under 0.03 eV.", "check_against_measurements": {"summary": "This method failed its comparison with measurements on such contacts. Against published hole barriers of 38 contacts on bare or terminated diamond, it was 0.62 eV off (root mean square), and 0.31 eV too high on average. The difference between two contacts or terminations was 0.66 eV off, which ties with the 0.67 eV of predicting none. Compounds and interface energies are unchecked. That comparison came before terminated faces were made to keep their order, and a rerun of most of those cases was no better. The calculated gap is 5.30 eV, against a measured 5.47 (as quoted by Baumann and Nemanich, Journal of Applied Physics 83, 2072, 1998). So these values are this method's, and aren't known to be a real contact's.", "properties": {}}, "notes": ["with one cell, the barrier is that of the arrangement found, and another search could give a different one", "every interface is clean and at 0 K; the search lets the outer 3 to 4 Å of each crystal mix, which for a reactive metal can take up most or all of the contact, as that may be only 11 Å thick", "the search is short and can miss the lowest arrangement, and the barriers have no image lowering or band bending", "the k-mesh is shifted to leave out the zone's centre, so states at a band's very edge aren't sampled; a negative barrier means that the Fermi level lies in the band, and its size is rough", "VASP supplied the band edges' small steps from the k-mesh to the true extrema, and the spin–orbit shift", "each face has one terminating atom for each of its outer atoms, and the search favoured arrangements that keep that layer on it under the contact"], "caution": "Some of these results are doubtful; see the notes after them.", "electron_barrier_eV": 1.76, "hole_barrier_eV": 3.54, "hse06_band_gap_eV": 5.3, "interface_energy_J_per_m2": 3.73, "interface_energy_with_no_reservoir_J_per_m2": 4.08, "values_are": "means over the cells", "cells_without_a_result": 0, "barrier_standard_error_eV": 1.36, "barrier_standard_error_is": "from the difference between a cell's two interfaces", "chemical_potentials_against_the_elements_eV": {"C": 0.0, "Ti": -0.8, "Si": -0.8}, "cells": [{"contact_face": "(100)", "contact_strains_percent": [6.4, -5.1], "area_angstrom2": 54.9, "formula": "C170N20Si24Ti27", "electron_barrier_eV": 1.76, "hole_barrier_eV": 3.54, "interface_energy_J_per_m2": 3.73, "rough_electron_barriers_at_the_semiconductors_upper_and_lower_faces_from_the_field_in_its_middle_eV": [3.11, 0.4], "k_mesh": [6, 4, 1], "largest_force_eV_per_angstrom": 0.192, "relaxation_settled": false, "thickest_mixed_layer_angstrom": 0.0, "contact_atoms": 51, "contact_atoms_over_3.6_angstrom_from_the_semiconductors": 42, "structure_from_the_learned_potential": {"lattice_angstrom": [[-5.035, 0.0, 0.0], [-1.259, -10.902, 0.0], [-2.402, -0.31, 34.754]], "species": ["Ti", "Ti", "Ti", "Ti", "Ti", "Ti", "Si", "Si", "Si", "Si", "Si", "Si", "Ti", "Ti", "Ti", "N", "N", "N", "N", "N", "N", "N", "N", "N", "N", "C", "C", "C", "C", "C", "C", "C", "C", "C", "C", "C", "C", "C", "C", "C", "C", "C", "C", "C", "C", "C", "C", "C", "C", "C", "C", "C", "C", "C", "C", "C", "C", "C", "C", "C", "C", "C", "C", "C", "C", "C", "C", "C", "C", "C", "C", "C", "C", "C", "C", "C", "C", "C", "C", "C", "C", "C", "C", "C", "C", "C", "C", "C", "C", "C", "C", "C", "C", "C", "C", "C", "C", "C", "C", "C", "C", "C", "C", "C", "C", "C", "C", "C", "C", "C", "C", "C", "C", "C", "C", "C", "C", "C", "C", "C", "C", "C", "C", "C", "C", "C", "C", "C", "C", "C", "C", "C", "C", "C", "C", "C", "C", "C", "C", "C", "C", "C", "C", "C", "C", "C", "C", "C", "C", "C", "C", "C", "C", "C", "C", "C", "C", "C", "C", "C", "C", "C", "C", "C", "C", "C", "C", "C", "C", "C", "C", "C", "C", "C", "C", "C", "C", "C", "C", "C", "C", "C", "C", "C", "C", "C", "C", "C", "C", "C", "C", "C", "C", "C", "C", "N", "N", "N", "N", "N", "N", "N", "N", "N", "N", "Ti", "Ti", "Ti", "Ti", "Ti", "Ti", "Si", "Si", "Si", "Si", "Si", "Si", "Ti", "Ti", "Ti", "Ti", "Ti", "Ti", "Si", "Si", "Si", "Si", "Si", "Si", "Ti", "Ti", "Ti", "Ti", "Ti", "Ti", "Si", "Si", "Si", "Si", "Si", "Si"], "cartesian_positions_angstrom": [[-4.985, -1.48, -13.904], [-5.828, -8.743, -13.9], [-5.388, -5.098, -13.895], [-3.526, -10.58, -12.988], [-3.077, -6.941, -12.975], [-2.646, -3.296, -12.97], [-5.68, -6.853, -12.051], [-6.149, -10.5, -12.051], [-5.27, -3.238, -12.033], [-3.647, -1.481, -11.475], [-4.497, -8.767, -11.472], [-4.011, -5.105, -11.454], [-2.005, -8.557, -10.713], [-1.16, -1.34, -10.687], [-1.521, -5.013, -10.588], [-5.068, -1.458, -8.494], [-2.493, -1.454, -8.496], [-1.278, -8.014, -8.496], [-1.274, -3.658, -8.476], [-2.512, -10.169, -8.471], [-2.505, -5.798, -8.468], [-3.766, -7.986, -8.475], [-5.062, -5.802, -8.474], [-3.777, -3.629, -8.468], [-5.038, -10.177, -8.465], [-5.046, -7.267, -7.976], [-3.778, -0.717, -7.98], [-5.032, -2.922, -7.956], [-3.788, -5.065, -7.951], [-3.786, -9.445, -7.943], [-2.534, -2.91, -7.948], [-1.249, -9.46, -7.924], [-1.264, -0.724, -7.925], [-2.526, -7.27, -7.936], [-1.259, -5.085, -7.893], [-5.045, -7.274, -6.428], [-5.046, -2.91, -6.423], [-3.781, -0.728, -6.432], [-1.259, -0.722, -6.413], [-3.784, -5.087, -6.419], [-3.781, -9.446, -6.416], [-2.52, -7.263, -6.414], [-1.262, -9.446, -6.412], [-2.52, -2.908, -6.42], [-1.26, -5.083, -6.39], [-3.777, -10.902, -5.908], [-1.262, -2.181, -5.909], [-3.783, -2.179, -5.915], [-3.786, -6.542, -5.916], [-1.262, -10.9, -5.908], [-5.041, -8.718, -5.904], [-1.262, -6.544, -5.897], [-5.036, -4.356, -5.901], [-2.525, -4.36, -5.899], [-2.52, -8.721, -5.911], [-2.519, 0.0, -4.367], [-0.0, -0.002, -4.368], [-5.037, -8.723, -4.365], [-5.034, -4.36, -4.36], [-3.78, -6.544, -4.374], [-3.777, -2.188, -4.371], [-1.264, -6.544, -4.36], [-1.262, -2.183, -4.369], [-2.519, -4.362, -4.363], [-2.52, -8.72, -4.373], [-5.034, -1.458, -3.857], [-2.522, -1.452, -3.862], [-5.033, -10.178, -3.859], [-1.26, -7.996, -3.857], [-2.521, -10.176, -3.858], [-3.781, -7.995, -3.857], [-5.038, -5.82, -3.856], [-2.526, -5.814, -3.855], [-3.773, -3.636, -3.856], [-1.261, -3.636, -3.856], [-5.036, -1.454, -2.313], [-2.518, -1.454, -2.313], [-5.036, -10.175, -2.313], [-1.259, -7.995, -2.313], [-2.518, -10.175, -2.313], [-3.777, -7.995, -2.313], [-5.036, -5.814, -2.313], [-2.518, -5.814, -2.313], [-3.777, -3.634, -2.313], [-1.259, -3.634, -2.313], [-3.777, -0.727, -1.799], [-1.259, -0.727, -1.799], [-3.777, -9.448, -1.799], [-5.036, -7.268, -1.799], [-1.259, -9.448, -1.799], [-2.518, -7.268, -1.799], [-3.777, -5.088, -1.799], [-1.259, -5.088, -1.799], [-2.518, -2.907, -1.799], [-5.036, -2.907, -1.799], [-3.777, -0.727, -0.257], [-1.259, -0.727, -0.257], [-3.777, -9.448, -0.257], [-5.036, -7.268, -0.257], [-1.259, -9.448, -0.257], [-2.518, -7.268, -0.257], [-3.777, -5.088, -0.257], [-1.259, -5.088, -0.257], [-2.518, -2.907, -0.257], [-5.036, -2.907, -0.257], [-3.777, -10.902, 0.257], [-1.259, -10.902, 0.257], [-2.518, -8.722, 0.257], [-3.777, -6.541, 0.257], [-5.036, -8.722, 0.257], [-1.259, -6.541, 0.257], [-2.518, -4.361, 0.257], [-5.036, -4.361, 0.257], [-1.259, -2.18, 0.257], [-3.777, -2.18, 0.257], [-3.777, -10.902, 1.799], [-1.259, -10.902, 1.799], [-2.518, -8.722, 1.799], [-3.777, -6.541, 1.799], [-5.036, -8.722, 1.799], [-1.259, -6.541, 1.799], [-2.518, -4.361, 1.799], [-5.036, -4.361, 1.799], [-1.259, -2.18, 1.799], [-3.777, -2.18, 1.799], [-2.518, -10.175, 2.313], [-5.036, -10.175, 2.313], [-1.259, -7.995, 2.313], [-2.518, -5.814, 2.313], [-3.777, -7.995, 2.313], [-5.036, -5.814, 2.313], [-1.259, -3.634, 2.313], [-3.777, -3.634, 2.313], [-5.036, -1.454, 2.313], [-2.518, -1.454, 2.313], [-2.512, -10.175, 3.859], [-5.034, -10.179, 3.86], [-1.255, -7.995, 3.846], [-2.508, -5.811, 3.851], [-3.769, -7.995, 3.851], [-5.034, -5.816, 3.852], [-1.254, -3.631, 3.864], [-3.768, -3.634, 3.858], [-5.031, -1.459, 3.861], [-2.512, -1.456, 3.857], [-3.775, -5.086, 4.363], [-2.508, -7.267, 4.36], [-3.774, -0.731, 4.376], [-1.258, -0.734, 4.372], [-2.511, -2.9, 4.379], [-3.774, -9.452, 4.372], [-5.028, -7.274, 4.366], [-1.252, -5.084, 4.372], [-1.256, -9.444, 4.367], [-5.027, -2.911, 4.38], [-2.496, -7.269, 5.883], [-3.773, -5.085, 5.888], [-5.015, -7.278, 5.897], [-1.264, -9.445, 5.9], [-1.255, -5.087, 5.907], [-3.782, -0.732, 5.918], [-1.262, -0.737, 5.913], [-3.773, -9.46, 5.919], [-2.501, -2.904, 5.924], [-5.022, -2.913, 5.935], [-3.744, -6.532, 6.372], [-1.286, -10.893, 6.402], [-2.527, -4.35, 6.41], [-1.231, -6.551, 6.405], [-2.521, -8.712, 6.42], [-5.03, -8.734, 6.418], [-3.756, -2.179, 6.452], [-2.522, -0.022, 6.435], [-5.033, -4.375, 6.433], [-1.235, -2.194, 6.463], [-3.731, -6.53, 7.87], [-1.319, -10.878, 7.898], [-2.535, -4.363, 7.927], [-1.222, -6.572, 7.945], [-2.541, -8.699, 7.973], [-5.042, -8.729, 7.968], [-2.536, -0.016, 7.99], [-3.75, -2.172, 8.013], [-5.034, -4.417, 7.997], [-1.222, -2.203, 8.077], [-2.45, -5.79, 8.418], [-5.108, -10.233, 8.442], [-3.769, -7.91, 8.444], [-4.966, -5.906, 8.456], [-4.988, -1.378, 8.484], [-2.614, -10.109, 8.518], [-1.257, -8.035, 8.51], [-3.838, -3.621, 8.526], [-1.286, -3.751, 8.516], [-2.44, -1.482, 8.581], [-5.358, -10.593, 9.842], [-2.207, -5.51, 9.859], [-4.756, -0.926, 9.875], [-3.868, -7.496, 9.862], [-4.726, -6.289, 9.875], [-2.844, -9.983, 9.943], [-1.222, -8.126, 9.937], [-1.497, -4.287, 9.947], [-4.025, -3.552, 9.958], [-2.223, -1.546, 10.058], [-4.548, -9.157, 10.808], [-3.742, -5.07, 11.079], [-3.654, -2.049, 11.131], [-1.166, -0.351, 11.197], [-1.379, -6.891, 11.205], [-1.155, -3.478, 11.745], [-4.061, -7.272, 12.738], [-4.598, -10.871, 12.82], [-3.614, -3.572, 13.086], [-5.89, -8.957, 13.223], [-5.336, -5.376, 13.322], [-5.041, -1.682, 13.368], [-2.702, -5.508, 14.256], [-3.221, -9.086, 14.268], [-2.354, -1.716, 14.316], [-5.464, -7.253, 15.179], [-5.898, -10.832, 15.224], [-5.101, -3.615, 15.23], [-3.048, -7.206, 16.077], [-3.462, -10.8, 16.112], [-2.64, -3.571, 16.058], [-1.786, -9.035, 16.686], [-0.953, -1.765, 16.686], [-1.371, -5.421, 16.668], [-4.397, -8.978, 17.558], [-3.553, -1.729, 17.543], [-3.974, -5.364, 17.539], [-1.667, -7.169, 18.502], [-2.088, -10.804, 18.506], [-1.249, -3.549, 18.49], [-4.095, -7.218, 19.385], [-4.524, -10.86, 19.378], [-3.675, -3.594, 19.37], [-5.791, -9.007, 19.966], [-4.952, -1.748, 19.956], [-5.358, -5.367, 19.969]]}, "structure_relaxed_in_r2scan": {"lattice_angstrom": [[-5.035, 0.0, 0.0], [-1.259, -10.902, 0.0], [-2.643, -0.511, 34.997]], "species": ["Ti", "Ti", "Ti", "Ti", "Ti", "Ti", "Si", "Si", "Si", "Si", "Si", "Si", "Ti", "Ti", "Ti", "N", "N", "N", "N", "N", "N", "N", "N", "N", "N", "C", "C", "C", "C", "C", "C", "C", "C", "C", "C", "C", "C", "C", "C", "C", "C", "C", "C", "C", "C", "C", "C", "C", "C", "C", "C", "C", "C", "C", "C", "C", "C", "C", "C", "C", "C", "C", "C", "C", "C", "C", "C", "C", "C", "C", "C", "C", "C", "C", "C", "C", "C", "C", "C", "C", "C", "C", "C", "C", "C", "C", "C", "C", "C", "C", "C", "C", "C", "C", "C", "C", "C", "C", "C", "C", "C", "C", "C", "C", "C", "C", "C", "C", "C", "C", "C", "C", "C", "C", "C", "C", "C", "C", "C", "C", "C", "C", "C", "C", "C", "C", "C", "C", "C", "C", "C", "C", "C", "C", "C", "C", "C", "C", "C", "C", "C", "C", "C", "C", "C", "C", "C", "C", "C", "C", "C", "C", "C", "C", "C", "C", "C", "C", "C", "C", "C", "C", "C", "C", "C", "C", "C", "C", "C", "C", "C", "C", "C", "C", "C", "C", "C", "C", "C", "C", "C", "C", "C", "C", "C", "C", "C", "C", "C", "C", "C", "C", "C", "C", "C", "N", "N", "N", "N", "N", "N", "N", "N", "N", "N", "Ti", "Ti", "Ti", "Ti", "Ti", "Ti", "Si", "Si", "Si", "Si", "Si", "Si", "Ti", "Ti", "Ti", "Ti", "Ti", "Ti", "Si", "Si", "Si", "Si", "Si", "Si", "Ti", "Ti", "Ti", "Ti", "Ti", "Ti", "Si", "Si", "Si", "Si", "Si", "Si"], "cartesian_positions_angstrom": [[-4.769, -1.283, -14.244], [-5.604, -8.557, -14.231], [-5.184, -4.925, -14.24], [-3.254, -10.39, -13.311], [-2.82, -6.743, -13.3], [-2.411, -3.13, -13.302], [-5.411, -6.685, -12.407], [-5.858, -10.318, -12.4], [-5.01, -3.055, -12.416], [-3.439, -1.326, -11.767], [-4.265, -8.603, -11.742], [-3.862, -4.956, -11.734], [-1.798, -8.382, -11.234], [-0.985, -1.152, -11.241], [-1.418, -4.771, -11.254], [-5.047, -1.452, -8.492], [-2.511, -1.455, -8.466], [-1.275, -8.002, -8.506], [-1.264, -3.65, -8.494], [-2.514, -10.186, -8.474], [-2.508, -5.813, -8.467], [-3.776, -7.993, -8.456], [-5.039, -5.815, -8.462], [-3.774, -3.626, -8.465], [-5.039, -10.177, -8.462], [-5.028, -7.267, -7.971], [-3.774, -0.72, -7.972], [-5.029, -2.915, -7.972], [-3.778, -5.079, -7.966], [-3.782, -9.451, -7.961], [-2.524, -2.905, -7.962], [-1.254, -9.46, -7.963], [-1.262, -0.73, -7.946], [-2.53, -7.264, -7.959], [-1.252, -5.095, -7.946], [-5.04, -7.272, -6.427], [-5.038, -2.908, -6.427], [-3.778, -0.729, -6.429], [-1.258, -0.725, -6.417], [-3.773, -5.089, -6.426], [-3.775, -9.448, -6.424], [-2.516, -7.265, -6.423], [-1.261, -9.447, -6.424], [-2.515, -2.908, -6.423], [-1.259, -5.089, -6.417], [-3.778, -10.901, -5.911], [-1.257, -2.18, -5.911], [-3.778, -2.181, -5.915], [-3.778, -6.542, -5.912], [-1.257, -10.902, -5.908], [-5.036, -8.723, -5.912], [-1.258, -6.543, -5.907], [-5.034, -4.363, -5.914], [-2.517, -4.361, -5.909], [-2.518, -8.719, -5.91], [-2.518, -0.001, -4.367], [0.001, -0.0, -4.366], [-5.035, -8.723, -4.368], [-5.034, -4.362, -4.371], [-3.776, -6.542, -4.367], [-3.777, -2.183, -4.37], [-1.258, -6.541, -4.365], [-1.259, -2.183, -4.369], [-2.516, -4.361, -4.367], [-2.517, -8.722, -4.368], [-5.035, -1.455, -3.856], [-2.518, -1.456, -3.855], [-5.036, -10.176, -3.853], [-1.259, -7.996, -3.854], [-2.516, -10.174, -3.855], [-3.776, -7.996, -3.856], [-5.034, -5.814, -3.854], [-2.518, -5.814, -3.854], [-3.777, -3.636, -3.854], [-1.256, -3.635, -3.854], [-5.036, -1.454, -2.313], [-2.518, -1.454, -2.313], [-5.036, -10.175, -2.313], [-1.259, -7.995, -2.313], [-2.518, -10.175, -2.313], [-3.777, -7.995, -2.313], [-5.036, -5.814, -2.313], [-2.518, -5.814, -2.313], [-3.777, -3.634, -2.313], [-1.259, -3.634, -2.313], [-3.777, -0.727, -1.799], [-1.259, -0.727, -1.799], [-3.777, -9.448, -1.799], [-5.036, -7.268, -1.799], [-1.259, -9.448, -1.799], [-2.518, -7.268, -1.799], [-3.777, -5.088, -1.799], [-1.259, -5.088, -1.799], [-2.518, -2.907, -1.799], [-5.036, -2.907, -1.799], [-3.777, -0.727, -0.257], [-1.259, -0.727, -0.257], [-3.777, -9.448, -0.257], [-5.036, -7.268, -0.257], [-1.259, -9.448, -0.257], [-2.518, -7.268, -0.257], [-3.777, -5.088, -0.257], [-1.259, -5.088, -0.257], [-2.518, -2.907, -0.257], [-5.036, -2.907, -0.257], [-3.777, -10.902, 0.257], [-1.259, -10.902, 0.257], [-2.518, -8.722, 0.257], [-3.777, -6.541, 0.257], [-5.036, -8.722, 0.257], [-1.259, -6.541, 0.257], [-2.518, -4.361, 0.257], [-5.036, -4.361, 0.257], [-1.259, -2.18, 0.257], [-3.777, -2.18, 0.257], [-3.777, -10.902, 1.799], [-1.259, -10.902, 1.799], [-2.518, -8.722, 1.799], [-3.777, -6.541, 1.799], [-5.036, -8.722, 1.799], [-1.259, -6.541, 1.799], [-2.518, -4.361, 1.799], [-5.036, -4.361, 1.799], [-1.259, -2.18, 1.799], [-3.777, -2.18, 1.799], [-2.518, -10.175, 2.313], [-5.036, -10.175, 2.313], [-1.259, -7.995, 2.313], [-2.518, -5.814, 2.313], [-3.777, -7.995, 2.313], [-5.036, -5.814, 2.313], [-1.259, -3.634, 2.313], [-3.777, -3.634, 2.313], [-5.036, -1.454, 2.313], [-2.518, -1.454, 2.313], [-2.52, -10.178, 3.858], [-5.039, -10.177, 3.856], [-1.257, -7.995, 3.845], [-2.515, -5.814, 3.851], [-3.775, -7.998, 3.852], [-5.034, -5.814, 3.852], [-1.257, -3.63, 3.862], [-3.773, -3.629, 3.857], [-5.037, -1.455, 3.862], [-2.52, -1.454, 3.853], [-3.777, -5.081, 4.359], [-2.511, -7.27, 4.357], [-3.779, -0.728, 4.374], [-1.267, -0.736, 4.373], [-2.514, -2.9, 4.377], [-3.78, -9.454, 4.372], [-5.033, -7.272, 4.361], [-1.256, -5.086, 4.368], [-1.263, -9.444, 4.366], [-5.03, -2.908, 4.382], [-2.508, -7.266, 5.887], [-3.776, -5.081, 5.892], [-5.028, -7.27, 5.898], [-1.271, -9.438, 5.903], [-1.257, -5.088, 5.911], [-3.785, -0.727, 5.917], [-1.268, -0.738, 5.918], [-3.781, -9.451, 5.918], [-2.508, -2.901, 5.927], [-5.026, -2.914, 5.942], [-3.755, -6.529, 6.38], [-1.289, -10.89, 6.396], [-2.524, -4.35, 6.413], [-1.247, -6.551, 6.413], [-2.528, -8.708, 6.425], [-5.04, -8.727, 6.428], [-3.764, -2.174, 6.449], [-2.525, -0.012, 6.435], [-5.036, -4.376, 6.442], [-1.241, -2.196, 6.47], [-3.735, -6.522, 7.882], [-1.318, -10.875, 7.894], [-2.53, -4.352, 7.934], [-1.229, -6.557, 7.95], [-2.548, -8.693, 7.978], [-5.05, -8.726, 7.983], [-2.539, -0.012, 7.979], [-3.758, -2.162, 8.004], [-5.04, -4.396, 8.008], [-1.222, -2.2, 8.082], [-2.454, -5.78, 8.434], [-5.102, -10.23, 8.438], [-3.783, -7.912, 8.455], [-4.973, -5.888, 8.463], [-4.995, -1.371, 8.493], [-2.614, -10.114, 8.518], [-1.27, -8.02, 8.524], [-3.831, -3.611, 8.527], [-1.288, -3.729, 8.546], [-2.452, -1.475, 8.576], [-5.364, -10.578, 9.833], [-2.213, -5.492, 9.866], [-4.772, -0.914, 9.881], [-3.886, -7.498, 9.856], [-4.74, -6.283, 9.872], [-2.83, -9.964, 9.938], [-1.257, -8.104, 9.954], [-1.495, -4.264, 9.973], [-3.991, -3.544, 9.95], [-2.254, -1.524, 10.023], [-4.562, -9.148, 10.791], [-3.73, -5.076, 11.11], [-3.665, -2.082, 11.132], [-1.23, -0.37, 11.201], [-1.264, -6.852, 11.25], [-1.158, -3.534, 11.813], [-4.064, -7.277, 12.748], [-4.608, -10.848, 12.788], [-3.632, -3.588, 13.079], [-5.926, -8.955, 13.166], [-5.321, -5.388, 13.333], [-5.042, -1.686, 13.341], [-2.712, -5.519, 14.234], [-3.242, -9.11, 14.243], [-2.379, -1.742, 14.285], [-5.473, -7.25, 15.146], [-5.907, -10.843, 15.178], [-5.101, -3.612, 15.221], [-3.056, -7.227, 16.031], [-3.487, -10.826, 16.071], [-2.652, -3.584, 16.036], [-1.801, -9.05, 16.625], [-0.971, -1.772, 16.644], [-1.38, -5.428, 16.625], [-4.409, -8.991, 17.485], [-3.568, -1.735, 17.48], [-3.98, -5.384, 17.473], [-1.683, -7.19, 18.434], [-2.102, -10.814, 18.443], [-1.27, -3.562, 18.434], [-4.111, -7.232, 19.306], [-4.537, -10.862, 19.302], [-3.698, -3.604, 19.295], [-5.794, -9.018, 19.89], [-4.958, -1.759, 19.879], [-5.377, -5.393, 19.879]]}}], "notes_on_the_results": {"notes": ["the relaxation of cell 1 stopped before it had settled, so those values aren't a fully relaxed interface's", "the search could add or remove atoms at the chemical potentials given, as if from a reservoir, and the interface energy includes what that gained; had the two crystals been their only source, with pure elements left over, the same cells would give 4.08 J/m², or less if those elements reacted in turn"]}, "run_times": ["structure search with the learned potential PET-MAD, 2 runs (228 to 241 atoms): 1,430 to 1,617 s each on 16 vCPUs (AMD EPYC).", "r²SCAN relaxation in our DFT code (241 atoms): 1,224 s on 16 vCPUs (AMD EPYC).", "r²SCAN single point in our DFT code (241 atoms): 1,916 s on 16 vCPUs (AMD EPYC)."]}